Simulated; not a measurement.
{"material": "amorphous Ge₃₄Sn₁₃Se₅₃", "family": "selector and phase-change alloys", "design": {"base": "Se", "second": "Ge", "second_percent": 34, "third": "Sn", "third_percent": 13, "fourth": null, "fourth_percent": 0}, "nominal_atomic_percent": {"Ge": 34.0, "Se": 53.0, "Sn": 13.0}, "method": "One cell of this glass, which learned potentials quenched from the melt and DFT then relaxed. One cell's values scatter about the glass's. The melts were cooled under a load, which was chosen to bring six trial glasses near their measured densities. So fast a quench leaves more disorder than a real glass has, and the composition may really crystallise or unmix. VASP then calculated the cells in r²SCAN+rVV10 at one k-point, without spin. A cell counts as relaxed if no force is over 0.15 eV/Å. A learned potential proposes how the ions follow a strain or a field, and directions in which it slides are pinned. That can leave one cell's modulus a fifth too high. The moduli are Voigt's averages, an upper bound. Neighbours are counted within 0.4 Å of the sum of their covalent radii but not across four-membered rings, and their means are over the atoms. The mean bond length averages each kind of bond's median. The formation energy is from the elements' crystals and molecules, whose runs had their own cutoff and k-meshes, with no correction. The electrons' responses are plain r²SCAN's. The spectrum is of independent electrons on a finer mesh, with the empty bands raised by HSE06's shift. Tauc's line is fitted where α is 100,000 to 400,000 per cm. The index is at 1550 nm, from that spectrum alone. The index leaves out the defects' absorption, below the Tauc gap or under 0.25 eV in r²SCAN. A nearly gapless cell's index can be a fifth from the others'.", "check_against_measurements": {"summary": "Against measurements on chalcogenide films and glasses, this method's mean error, and its root-mean-square error in a change, were: density 3% low and 4% (32 cases, and 1 with no value); Young's modulus 14% low and 20% (32 cases); index 7% high and 11% (18 cases); dielectric constant κ 4% high and 24% (8 cases, and 2 with no value); Tauc gap 22% low and 29% (27 cases). Over amorphous materials of all sorts, they were 1% high and 2% for 50 bond lengths, and 1% high and 13% for 53 coordination numbers. Between like materials the Tauc gap did no better than predicting no change. There were too few cases to judge dielectric constant κ. No formation energy or thermal conductivity was compared.", "properties": {"density": {"bar": "met", "least_change_taken_as_resolved": "10%"}, "Young's modulus": {"bar": "missed, with an error in a change of 20%, against a bar of 13% and 44% for predicting no change", "least_change_taken_as_resolved": "22%"}, "refractive index": {"bar": "missed, with an error in a change of 11%, against a bar of 3.5% and 22% for predicting no change", "least_change_taken_as_resolved": "13%"}, "mean bond length": {"bar": "missed, with an error in a change of 2.7% among films, against a bar of 2% and 22% for predicting no change", "least_change_taken_as_resolved": "4%"}, "mean coordination number": {"bar": "missed, with an error in a change of 13% (15% among films), against a bar of 10% and 69% for predicting no change", "least_change_taken_as_resolved": "17%"}}, "failed": {"Tauc gap, between like materials": "an error in a change of 29%, against a bar of 9% and 24% for predicting no change"}}, "atoms_in_the_cell": {"Ge": 34, "Se": 53, "Sn": 13}, "density_g_per_cm3": 4.964, "youngs_modulus_gpa": 27.873, "mean_coordination": 2.88, "mean_bond_length_angstrom": 2.552, "formation_energy_ev_per_atom": -0.212, "bulk_modulus_gpa": 22.43, "shear_modulus_gpa": 10.779, "failures": [], "structure_from_the_learned_potential": {"cubic_cell_side_angstrom": 13.858, "positions_angstrom": {"Ge": [[10.341, 11.373, 1.248], [12.734, 2.84, 3.872], [10.509, 6.924, 6.231], [5.563, 1.63, 9.406], [9.395, 11.046, 9.544], [3.19, 1.905, 10.429], [1.854, 3.678, 9.222], [4.481, 8.03, 12.618], [7.214, 4.082, 2.856], [8.225, 1.573, 0.354], [6.07, 7.6, 2.922], [11.132, 9.591, 13.343], [2.779, 4.387, 7.081], [11.256, 0.945, 7.093], [6.294, 0.144, 7.444], [3.361, 7.4, 9.309], [13.757, 0.9, 7.683], [6.857, 2.936, 12.579], [7.697, 9.044, 11.537], [11.839, 2.119, 0.168], [9.584, 0.242, 4.331], [11.849, 11.361, 9.731], [4.665, 4.42, 11.913], [2.212, 3.002, 4.364], [5.298, 11.131, 5.591], [8.518, 3.312, 7.331], [3.476, 11.109, 2.399], [3.407, 4.284, 2.223], [0.193, 13.857, 11.667], [7.367, 11.925, 8.347], [12.976, 9.121, 6.786], [11.78, 9.132, 3.414], [11.703, 4.642, 0.327], [8.04, 5.474, 9.966]], "Se": [[5.743, 11.18, 3.263], [0.056, 4.621, 1.447], [5.747, 10.8, 9.696], [4.251, 12.98, 6.626], [10.859, 9.491, 5.729], [2.155, 12.694, 3.579], [12.145, 13.659, 10.237], [4.064, 5.952, 13.818], [13.478, 3.149, 8.657], [12.649, 9.784, 11.367], [7.585, 10.768, 6.226], [4.165, 9.183, 6.147], [9.668, 7.767, 12.709], [5.402, 2.859, 1.79], [13.579, 10.987, 8.156], [0.498, 1.309, 5.099], [4.165, 6.279, 7.301], [5.447, 7.204, 10.6], [12.829, 6.961, 7.599], [9.136, 2.755, 2.211], [7.369, 5.993, 1.376], [3.967, 2.616, 6.063], [6.142, 9.352, 13.707], [2.874, 8.873, 2.276], [13.641, 12.538, 13.538], [10.156, 0.726, 13.015], [9.249, 8.75, 8.955], [2.489, 9.064, 11.939], [10.557, 12.732, 6.2], [6.382, 3.815, 8.825], [4.369, 5.896, 3.851], [12.545, 11.292, 2.532], [7.282, 13.402, 1.266], [1.785, 5.783, 10.331], [12.488, 5.145, 11.938], [2.179, 13.584, 10.336], [0.03, 2.141, 12.607], [11.295, 5.845, 4.087], [12.86, 8.081, 0.576], [8.883, 11.316, 11.859], [10.116, 4.851, 8.641], [3.421, 2.386, 12.717], [9.463, 9.38, 2.503], [12.401, 0.939, 2.194], [1.06, 4.85, 5.486], [10.597, 2.411, 5.266], [8.837, 4.262, 12.005], [9.355, 1.304, 8.624], [0.788, 9.4, 5.197], [7.634, 7.194, 4.984], [3.474, 12.267, 0.336], [6.932, 0.889, 11.175], [7.242, 0.962, 5.317]], "Sn": [[10.861, 2.906, 10.565], [0.875, 6.243, 13.182], [5.927, 12.135, 12.826], [13.711, 6.905, 3.308], [3.229, 10.249, 8.595], [5.378, 0.326, 3.167], [6.372, 4.755, 5.402], [11.375, 7.35, 10.278], [1.197, 10.0, 0.362], [1.253, 0.464, 1.216], [13.705, 11.997, 4.941], [6.649, 8.297, 7.293], [10.055, 6.685, 1.563]]}}, "structure_relaxed_by_dft": {"cubic_cell_side_angstrom": 13.997, "positions_angstrom": {"Ge": [[10.368, 11.311, 0.914], [12.762, 2.838, 3.741], [10.242, 6.936, 6.157], [5.58, 1.757, 9.589], [9.516, 11.176, 9.642], [3.235, 2.439, 10.519], [1.736, 4.078, 9.232], [4.449, 8.282, 12.972], [7.334, 3.994, 2.68], [8.52, 1.251, 0.222], [5.644, 7.455, 2.354], [11.426, 9.472, 13.346], [2.787, 4.7, 7.147], [11.507, 0.884, 7.192], [6.176, 0.123, 7.771], [3.347, 7.579, 9.537], [0.039, 1.018, 7.699], [7.064, 2.565, 12.7], [7.886, 8.869, 11.554], [12.003, 2.089, 0.093], [9.431, 13.876, 4.749], [12.021, 11.484, 9.864], [5.304, 4.58, 13.218], [2.318, 3.087, 4.55], [5.29, 11.3, 5.773], [8.621, 3.087, 7.267], [3.489, 11.374, 2.583], [3.293, 4.251, 2.409], [0.39, 0.095, 11.724], [7.372, 12.064, 8.585], [12.907, 9.131, 6.682], [11.582, 9.26, 3.326], [11.708, 4.627, 0.294], [8.178, 5.407, 10.401]], "Se": [[5.764, 11.32, 3.444], [13.932, 4.626, 1.452], [5.789, 10.748, 9.815], [4.214, 13.157, 6.768], [10.735, 9.483, 5.658], [2.114, 12.963, 3.657], [12.511, 13.815, 10.229], [3.89, 6.594, 0.601], [13.578, 3.307, 8.565], [12.927, 9.961, 11.47], [7.572, 10.974, 6.406], [4.14, 9.345, 6.329], [9.906, 7.67, 12.59], [5.35, 3.027, 1.484], [13.577, 10.957, 8.104], [0.518, 1.494, 5.047], [4.438, 6.272, 7.766], [5.112, 6.945, 11.107], [12.87, 6.944, 7.388], [9.167, 2.426, 2.207], [7.495, 5.909, 1.193], [3.918, 2.766, 6.381], [6.398, 9.401, 13.822], [2.975, 9.118, 2.425], [0.273, 12.647, 13.541], [10.496, 0.555, 13.016], [9.415, 8.923, 8.919], [2.633, 9.607, 12.348], [10.716, 12.725, 6.548], [6.683, 3.741, 8.845], [4.518, 5.785, 3.958], [12.291, 11.483, 2.644], [7.639, 13.139, 0.995], [1.361, 6.262, 10.153], [12.65, 5.218, 12.054], [2.479, 0.145, 10.537], [0.07, 2.202, 12.726], [10.96, 5.782, 4.033], [13.225, 8.056, 0.442], [8.888, 11.211, 11.994], [10.227, 5.108, 9.03], [3.15, 3.4, 12.704], [9.312, 9.506, 2.327], [12.644, 0.876, 2.106], [1.243, 5.138, 5.391], [10.722, 2.052, 5.19], [9.035, 3.949, 12.222], [9.701, 1.378, 8.788], [0.582, 9.499, 5.073], [7.637, 7.351, 5.06], [3.943, 12.765, 0.668], [6.988, 0.647, 11.16], [7.324, 1.17, 5.957]], "Sn": [[11.213, 2.992, 10.639], [0.986, 6.018, 13.235], [6.084, 12.02, 12.731], [13.356, 6.952, 3.273], [3.256, 10.396, 8.784], [5.568, 0.082, 2.519], [6.667, 4.82, 5.305], [11.649, 7.277, 10.101], [1.101, 10.088, 0.649], [1.307, 0.664, 1.139], [13.782, 12.113, 4.909], [6.697, 8.358, 7.394], [10.053, 6.795, 1.476]]}}, "run_times": ["melt and quench on a learned NEP in LAMMPS, and an anneal on PET-MAD-S 1.6, 6 runs (100 atoms): 1,340 to 1,678 s each on 4 vCPUs (AMD EPYC).", "r²SCAN+rVV10 relaxation in VASP, 6 runs (100 atoms): 600 to 1,489 s each on 16 vCPUs (AMD EPYC).", "r²SCAN response to a field in VASP, 3 runs (100 atoms): 1,015 to 3,362 s each on 16 vCPUs (AMD EPYC, Intel Xeon).", "r²SCAN+rVV10 force constants in VASP, 3 runs (100 atoms): 338 to 654 s each on 16 vCPUs (AMD EPYC, Intel Xeon).", "r²SCAN+rVV10 elastic constants in VASP, 6 runs (100 atoms): 866 to 1,451 s each on 16 vCPUs (AMD EPYC).", "HSE06 levels in VASP, 4 runs (100 atoms): 188 to 211 s each on 16 vCPUs (AMD EPYC).", "r²SCAN optical spectrum in VASP, 4 runs (100 atoms): 448 to 596 s each on 16 vCPUs (AMD EPYC).", "r²SCAN response to a field in VASP, with no result: 98 s on 16 vCPUs (AMD EPYC)."]}